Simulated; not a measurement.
{"formula": "CaO", "space_group": "Fm-3m", "property": "the gap, split-off energies, and Rashba and valley splittings of an insulator", "method": {"name": "a study of the band edges with spin–orbit coupling, starting from the crystal as relaxed in r²SCAN", "program": "dft", "settings": {"functional": "r2SCAN"}, "run_in": "r²SCAN with spin–orbit coupling", "as_run": ["The DFT code calculated the crystal again in r²SCAN with spin–orbit coupling, self-consistently and with no atom moved."], "in_general": "The DFT code finds the band edges self-consistently with spin–orbit coupling, on the ground state's structure. A Rashba or other linear coefficient is half the slope at which the spins' branches part, from where time reversal joins them. In r²SCAN, split-off energies lie typically 5% under the measurements in Carrier and Wei (arXiv:cond-mat/0403409). One giant Rashba splitting matches Sakano's photoemission (arXiv:1205.3005). The gaps are too narrow. The DFT code gives the levels and spins. Our own scripts take their differences and slopes, and take the crystal field out of a split-off energy by Hopfield's model."}, "notes": ["The DFT code calculated the crystal again in r²SCAN with spin–orbit coupling, self-consistently and with no atom moved.", "The crystal has an inversion, which with time reversal keeps every level twofold, so no band's spins are split."], "structure": {"cell": {"a": 4.795}, "sites": [["Ca", "4a", 0, 0, 0], ["O", "4b", 0.5, 0.5, 0.5]], "relaxed_in": "r²SCAN", "starting_structure": "a measured one from the Crystallography Open Database"}, "values": {"band_gap_with_spin–orbit_coupling_in_r²SCAN_in_eV": 4.19, "split-off_energy_of_the_valence_edge_in_r²SCAN_in_eV": 0.04, "spin_splitting_at_the_valence_edge_in_r²SCAN_in_meV": 0, "linear_coefficient_of_the_valence_edge's_spin_splitting_in_r²SCAN_in_eV_Å": 0, "share_of_Rashba's_pattern_in_the_valence_edge's_spins_in_r²SCAN_in_%": 0, "share_of_the_valence_edge's_spins_on_one_axis_in_r²SCAN_in_%": null, "overall_share_of_the_valence_edge's_spins_on_one_axis_in_r²SCAN_in_%": null, "split-off_energy_of_the_conduction_edge_in_r²SCAN_in_eV": null, "spin_splitting_at_the_conduction_edge_in_r²SCAN_in_meV": 0, "linear_coefficient_of_the_conduction_edge's_spin_splitting_in_r²SCAN_in_eV_Å": 0, "share_of_Rashba's_pattern_in_the_conduction_edge's_spins_in_r²SCAN_in_%": 0, "share_of_the_conduction_edge's_spins_on_one_axis_in_r²SCAN_in_%": null, "overall_share_of_the_conduction_edge's_spins_on_one_axis_in_r²SCAN_in_%": null, "valley_splitting_of_the_valence_edge_in_r²SCAN_in_meV": 0}, "notes_on_the_results": {"notes": ["Band gap with the coupling: 4.19 eV, indirect, from Γ to X, against 4.20 eV without it.", "Without the coupling, the valence edge at Γ is a threefold level. With it, the edge there is fourfold, counting spins, and a twofold level lies 40 meV lower, which is the split-off energy.", "Without the coupling, the conduction edge isn't a threefold level that lies clear of the other bands, so it gets no split-off energy."]}, "run_times": {"this_calculation": ["r²SCAN+SOC single point with band energies (2 atoms, 7×7×7 k-mesh, with a search for the band edges over many further k-points): 3 s on 4 vCPUs (Intel Xeon)."]}}